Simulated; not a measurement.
{"formula": "AgAlSnS4", "space_group": "I-4", "property": "Mössbauer parameters", "of": {"nucleus": "119Sn"}, "method": {"name": "r²SCAN", "program": "dft", "known_error": "In our tests its isomer shifts missed 27 measured ones by 0.12 mm/s on average, and its splittings were typically a quarter off, and too large for tin(II)."}, "notes": ["The parameters are for atoms at rest. Velocities are for the γ ray of 23.87 keV. The splitting has the sign of eQVzz, for the excited level's tabulated quadrupole moment Q of −132 mb (Stone, IAEA, INDC(NDS)-0833, 2021).", "The isomer shift is against CaSnO₃ or SnO₂, from the density at the nucleus by a straight line that is fitted to the measured shifts of 27 sites. How well it ranks similar crystals hasn't been tested.", "Spin–orbit coupling is left out, which can move the gradients at and beside Sn. In our tests it moved some heavy elements' by next to nothing, and Bi's in Bi₂Se₃ by over half.", "The remaining notes are on the crystal's structure and ground state.", "r²SCAN puts Cu's and Ag's filled d levels too high, so such a compound's gap is typically 0.6 to 1.1 eV too narrow, and can close."], "structure": {"cell": {"a": 5.787, "c": 10.107}, "sites": [["Ag", "2a", 0, 0, 0], ["Al", "2c", 0, 0.5, 0.25], ["Sn", "2b", 0, 0, 0.5], ["S", "8g", 0.2292, 0.2493, 0.3603]], "relaxed_in": "r²SCAN", "starting_structure": "a calculated one, made by putting other elements into a structure from the Materials Project or the Crystallography Open Database and relaxing it with the learned potential PET-OMat"}, "values": {"sites": {"Sn": {"isomer_shift_mm_per_s": 1.38, "quadrupole_splitting_mm_per_s": 0.1, "Vzz_1e21_V_per_m2": -1.23, "asymmetry": 0, "Vzz_axis": "along c"}}}, "ground_state": {"method": "r²SCAN", "program": "dft", "energy_above_hull_meV_per_atom": 28, "magnetic_order": "none"}, "notes_on_the_results": {"notes": ["By Löwdin's projections, Sn's valence shell holds 1.17 s and 1.92 p electrons, of which the p orbital along the axis of Vzz holds 0.64 electrons, and the two across it 0.64 each on average. These counts move charge from anions to cations, so they compare only between sites with like neighbours, and to about 0.03 electron. In our tests an imbalance of under 0.2 electron followed the gradient poorly. In a few test crystals an s electron was worth about +3.6 mm/s of shift, and a p electron −0.4."]}, "run_times": {"this_property": ["r²SCAN single point with electric field gradients (7 atoms, 245 k-points): 14 s on 4 vCPUs (AMD EPYC).", "r²SCAN single point (7 atoms, 245 k-points): 12 s on 4 vCPUs (AMD EPYC).", "Together these used 1.7 vCPU-minutes."]}}